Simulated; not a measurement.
{"formula": "Y3WC3", "space_group": "Cmcm", "property": "relaxed structure and formation energy", "method": {"name": "r²SCAN", "program": "dft", "known_error": "On alloys and other crystals with few anions or none in our tests, it missed measured formation enthalpies by 0.05 eV per atom and volumes by 1.5% on average. Its competing phases and elements may have used any of our builds. Put on one zero, their energies agreed within 0.13 meV per atom in nine of ten, but about one magnetic run in fifty ended in another state."}, "notes": ["A learned potential took the relaxation's first steps, and DFT finished it. No distortion of lower symmetry was looked for, except any that an order of spins or orbitals brings, so the crystal may be unstable against one.", "The values with spin–orbit coupling rest on a further run, with no atom moved and the spins started along c. All the others leave it out.", "The hull is built from a list of measured and predicted phases of these elements, in the same method. Most of those were relaxed by a learned potential and then loosely by DFT, which in a few left the potential's cell as it was.", "In our tests the cohesive energies of 22 transition metals missed by 0.4 eV per atom on average, and a compound carries its elements' errors in proportion.", "The states at the Fermi level are averaged over about 0.1 eV.", "A label such as Y1 counts that element's sites, in the structure's order.", "The formation energy is relative to hcp Y (ferromagnetic in r²SCAN, unlike the real metal; the moments lower that metal by about 40 meV per Y atom), bcc W and graphite.", "Our list of phases has no other structure of this formula, so none was compared."], "caution": "Some of these results are doubtful; see the notes after them.", "structure": {"cell": {"a": 8.813, "b": 10.609, "c": 5.17}, "sites": [["Y", "4c", 0, 0.1105, 0.25], ["Y", "8g", 0.2149, 0.3843, 0.25], ["W", "4c", 0, 0.6919, 0.25], ["C", "4c", 0, 0.876, 0.25], ["C", "8g", 0.2057, 0.6189, 0.25]], "relaxed_in": "r²SCAN", "before_relaxation": {"source": "a calculated one from the Alexandria database", "space_group": "Cmcm", "cell": {"a": 8.861, "b": 10.598, "c": 5.167}, "sites": [["Y", "4c", 0, 0.1098, 0.25], ["Y", "8g", 0.2162, 0.3838, 0.25], ["W", "4c", 0, 0.6904, 0.25], ["C", "4c", 0, 0.876, 0.25], ["C", "8g", 0.2075, 0.6196, 0.25]]}}, "values": {"formation_energy_eV_per_atom": -0.472, "energy_above_hull_meV_per_atom": 0, "cohesive_energy_eV_per_atom": 6.64, "band_gap_eV": 0.0, "states_at_fermi_level_per_eV_per_atom": 0.31, "unenhanced_sommerfeld_coefficient_mJ_per_K2_per_mol_of_atoms": 0.73, "density_g_per_cm3": 6.69, "volume_Å3_per_atom": 17.26, "magnetic_order": "ferromagnetic", "kind_of_order_is_decided_in_this_method": false, "net_moment_μB_per_formula_unit": 0.5, "formation_energy_with_spin_orbit_eV_per_atom": -0.467, "band_gap_with_spin_orbit_eV": 0.0, "states_at_fermi_level_with_spin_orbit_per_eV_per_atom": 0.31, "dimensions_of_bonding": 3, "is_polar": false, "nearest_neighbours_Å": {"W–C": 1.95, "Y–C": 2.49}, "neighbours": {"Y1": "5 C (1 at 2.49, 2 at 2.59 and 2 at 2.60 Å), 2 W at 3.33 Å and 10 Y (4 at 3.47, 2 at 3.49 and 4 at 3.61 Å)", "Y2": "5 C (4 at 2.49 to 2.59 and 1 at 2.90 Å), 3 W (1 at 3.24 and 2 at 3.30 Å) and 6 Y (2 at 3.47, 2 at 3.56 and 2 at 3.61 Å)", "W": "3 C (1 at 1.95 and 2 at 1.97 Å) and 8 Y (2 at 3.24, 4 at 3.30 and 2 at 3.33 Å) [WC₃ trigonal plane]", "C1": "1 W at 1.95 Å and 5 Y (1 at 2.49, 2 at 2.51 and 2 at 2.59 Å)", "C2": "1 W at 1.97 Å and 5 Y at 2.49 to 2.90 Å"}, "lowest_mixture_of_other_formulas": [{"formula": "Y2WC2", "space_group": "P4_2/mnm", "share_of_atoms": 0.429, "formation_energy_eV_per_atom": -0.442, "structure_is_by_analogy": true}, {"formula": "Y5W2C7", "space_group": "Cmmm", "share_of_atoms": 0.4, "formation_energy_eV_per_atom": -0.481, "structure_is_by_analogy": true}, {"formula": "Y2C", "space_group": "R-3m", "share_of_atoms": 0.171, "formation_energy_eV_per_atom": -0.418, "structure_is_from": "the Materials Project"}], "energy_above_that_mixture_meV_per_atom": -19}, "notes_on_the_results": {"notes": ["Through its 5 C, Y1 shares edges with 8 Y, and corners with 4 Y (Y–C–Y 78 to 174°) and 5 W. Through its 5 C, Y2 shares edges with 7 Y and 1 W, and corners with 6 Y (Y–C–Y 78 to 176°) and 3 W. Through its 3 C, W shares edges with 2 Y, and corners with 11 Y.", "The relaxed crystal is itself among the listed phases, one from Alexandria.", "The magnetic order is undecided, since a rougher run with opposed spins, which are slight within the atomic spheres, ended near or below parallel spins and wasn't followed up. DFT often gives a metal weak moments that the real one lacks, so this one's may not be real."]}, "run_times": {"relaxation_and_ground_state": ["The learned potential PET-MAD, first guess at the structure, which DFT may not use (14 atoms): 10 s on 4 vCPUs (AMD EPYC).", "r²SCAN single point, 8 runs (14 atoms): from 11 s (128 k-points, light settings) to 31 s (128 k-points, spin-polarised, light settings) on 4 vCPUs (AMD EPYC), summing to 2.7 min.", "r²SCAN single point, 4 runs: from 9 s (14 atoms, 360 k-points) to 19 s (14 atoms, 360 k-points, spin-polarised) on 16 vCPUs (AMD EPYC), summing to 60 s.", "r²SCAN relaxation, 2 runs (14 atoms, 180 k-points): 12 s (5 steps) and 16 s (spin-polarised, 6 steps) on 16 vCPUs (AMD EPYC).", "r²SCAN single point with band energies (14 atoms, 360 k-points, bands at 171 k-points, spin-polarised): 26 s on 16 vCPUs (AMD EPYC).", "r²SCAN single point with density of states (14 atoms, 90 k-points, 720-point k-mesh for the density of states, spin-polarised): 20 s on 16 vCPUs (AMD EPYC).", "r²SCAN+SOC single point with density of states (14 atoms, 90 k-points, 720-point k-mesh for the density of states): 51 s on 16 vCPUs (AMD EPYC).", "Together these used 61 vCPU-minutes."]}}